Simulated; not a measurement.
{"formula": "FeIr5In4", "space_group": "P4/mmm", "property": "altermagnetism and spin splitting", "method": {"name": "r²SCAN", "program": "dft", "known_error": "Its classing of a given order agreed with a second analysis for all 137 antiferromagnets in our tests, so it is as sure as the calculated order and structure."}, "notes": ["These values belong to the calculated collinear order, which may well not be the real one, and another order would have others.", "The values leave out spin–orbit coupling.", "The remaining notes are on the crystal's structure and ground state.", "r²SCAN puts the magnetic metals Cr, Fe and Co too low in energy beside many of their compounds, so one that has been made can seem unstable, most of all where that element is among its competing phases.", "r²SCAN can give a metal moments that are too large, or that the real one lacks, and can choose the wrong order."], "caution": "The crystal's structure or ground state is in some doubt; see the notes after the results.", "structure": {"cell": {"a": 3.051, "c": 17.336}, "sites": [["Fe", "1a", 0, 0, 0], ["Ir", "1d", 0.5, 0.5, 0.5], ["Ir", "2h", 0.5, 0.5, 0.0839], ["Ir", "2h", 0.5, 0.5, 0.2928], ["In", "2g", 0, 0, 0.1901], ["In", "2g", 0, 0, 0.3966]], "relaxed_in": "r²SCAN", "starting_structure": "a guess, made by putting other elements into a known structure and scaling its cell"}, "values": {"is_altermagnet": false, "largest_spin_moment_within_a_sphere_μB": 3.42}, "ground_state": {"method": "r²SCAN", "program": "dft", "energy_above_hull_meV_per_atom": 72, "magnetic_order": "antiferromagnetic", "kind_of_order_is_decided_in_this_method": false}, "notes_on_the_results": {"notes": ["In the calculated order, spins are parallel out to 17.26 Å, and opposed in all of the Fe–Fe pairs at 17.34 Å and in all at 17.60 Å. The real crystal's pattern can be another.", "It isn't an altermagnet, since a translation takes one spin's atoms to the other's, which makes the two spins' bands the same at every k-point. None of the orders that were searched is one.", "The remaining notes are on the crystal's structure and ground state.", "The magnetic order is undecided, since the lowest states are too close to rank with confidence."]}}